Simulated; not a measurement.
{"material": "amorphous Dy₀.₉Zr₀.₁O₁.₅₅ on InSb", "family": "amorphous insulators on silicon, germanium and other cubic channels", "design": {"channel": "InSb", "host": "Dy", "guest": "Zr", "share": 0.1, "nitrogen": 0}, "what": "one periodic stack of amorphous Dy₀.₉Zr₀.₁O₁.₅₅ and InSb(001), with two interfaces", "formula": "Dy60In48Zr7O116Sb40", "method": "A stack is periodic, with two abrupt interfaces on InSb(001), and has no native oxide, interlayer, hydrogen or fixed charge. Both of the channel's faces end in In. The insulator has just enough extra anions to take the electrons of the faces' cut bonds. The insulator was melted and quenched between the faces by the learned potential PET-MAD, with every mass set to 25 u, under restraints that keep the channel whole, its back bonds free of anions, the anions apart and the film unpolarised. Then r²SCAN relaxed it for up to about eight steps at one k-point, with the channel's inner planes held, and lined up the two sides by the potentials at their atoms. The insulator's edges are medians over 6 cells of the glass alone, which PET-MAD quenched and r²SCAN relaxed. They are from PBE0 with 1/ε∞ of exact exchange, in one snapshot of PET-MAD's zero-point and 300 K vibrations. The channel's edges are HSE06's at r²SCAN's lattice, with the valence edge raised as spin–orbit coupling raises r²SCAN's. The code is our DFT code, but for the channel's lattice and spin–orbit shift and the glass's ε∞, which are VASP's.", "check_against_measurements": {"summary": "This method failed its check, against internal photoemission from one group on 12 channels and photoemission from seven groups on silicon. Between channels, a change in the insulator's conduction edge over the channel's valence edge was 0.68 eV off (root mean square), where 0.5 was allowed and predicting no change gives 0.70. A change of insulator was 0.69 eV off for electrons, against 0.64, and 0.87 for holes, against 0.92. Without silica, both were about twice as far off as predicting no change. Against internal photoemission, the conduction edges of insulators other than silica lay 0.5 eV too low on silicon, on average, and 0.5 eV too high on germanium. Barriers for holes were 0.7 eV too high on average, and Al₂O₃'s and HfO₂'s on silicon 0.9 to 2.3 eV too high. Nine of the alloy channels weren't compared, SiGe among them. The channel's gap, which the barrier for electrons subtracts, is unchecked, as are the density, the permittivity and the bonds.", "properties": {}}, "known_limit": "Where our DFT code holds a lanthanide's 4f shell in the core, it uses pslibrary's PAW files with an added f projector. That projector was set by agreement with VASP, so a repeat in VASP isn't wholly independent.", "caveats": ["The potential feels no long-range field, and it sets where the ions near the interface end up, and so the interface's dipole. Melting eight pairs again in r²SCAN moved their mean barriers by up to 0.7 eV, and the standard errors leave that out.", "A stack has a gap if r²SCAN gives it over 0.3 eV at its one k-point. The others are averaged in, and the mean is unsound if they are the majority.", "The learned potential treated Dy as Y. DFT has Dy with its 4f shell in the core, so the edges leave out any 4f levels.", "By our own rule, a cell is partly crystallised if its cations' strongest Bragg peak is over half a perfect crystal's. Glassy ones have 0.15 to 0.4 of it, and some lie between.", "The hybrid's gaps of these glasses can miss those of real films by about 2 eV either way. Silica's is 9.9 eV against a measured 8.9 (Afanas'ev and Stesmans, 2000)."], "caution": "Some of these results are doubtful; see the notes after them.", "this_stack": {"electron_barrier_ev": 2.629, "hole_barrier_ev": 2.695, "r2scan_gap_at_one_k_point_ev": 0.836}, "mean_of_all_stacks": {"electron_barrier_ev": 2.886, "hole_barrier_ev": 2.437, "percent_with_a_gap": 100.0}, "partly_crystallised": false, "strongest_bragg_peak_of_the_cations": 0.263, "mean_atom_of_the_channel_faces": {"bonds_to_insulator_anions": 2.25, "bonds_to_insulator_cations": 0.062, "bonds_along_the_face": 0.125, "share_with_under_four_bonds": 0.0}, "largest_force_left_ev_angstrom": 0.076, "quench_ps": 13.8, "structure_from_learned_potential": {"lattice_angstrom": [[13.113, 0.0, 0.0], [0.0, 13.113, 0.0], [0.0, 0.0, 34.092]], "sites_fractional": [["In", 0.0387, 0.0286, 0.4882], ["In", 0.174, 0.239, 0.4935], ["In", 0.0246, 0.464, 0.4971], ["In", 0.2664, 0.802, 0.4847], ["In", 0.5445, 0.022, 0.4652], ["In", 0.7481, 0.2513, 0.4669], ["In", 0.4877, 0.5353, 0.4796], ["In", 0.7388, 0.6866, 0.5122], ["Sb", 0.1341, 0.3773, 0.432], ["Sb", 0.3703, 0.1343, 0.4381], ["Sb", 0.1303, 0.8939, 0.4319], ["Sb", 0.3702, 0.6583, 0.432], ["Sb", 0.6142, 0.3943, 0.4324], ["Sb", 0.8938, 0.1237, 0.4336], ["Sb", 0.6535, 0.8533, 0.4384], ["Sb", 0.8801, 0.6065, 0.4533], ["In", 0.0042, 0.2538, 0.384], ["In", 0.2615, 0.01, 0.3844], ["In", 0.9999, 0.7501, 0.3902], ["In", 0.2616, 0.511, 0.385], ["In", 0.499, 0.2514, 0.3867], ["In", 0.7539, 0.9973, 0.3873], ["In", 0.5133, 0.764, 0.3849], ["In", 0.7549, 0.5057, 0.3878], ["Sb", 0.125, 0.125, 0.3366], ["Sb", 0.375, 0.375, 0.3366], ["Sb", 0.125, 0.625, 0.3366], ["Sb", 0.375, 0.875, 0.3366], ["Sb", 0.625, 0.125, 0.3366], ["Sb", 0.875, 0.375, 0.3366], ["Sb", 0.625, 0.625, 0.3366], ["Sb", 0.875, 0.875, 0.3366], ["In", 0.0, 0.0, 0.2885], ["In", 0.25, 0.25, 0.2885], ["In", 0.0, 0.5, 0.2885], ["In", 0.25, 0.75, 0.2885], ["In", 0.5, 0.0, 0.2885], ["In", 0.75, 0.25, 0.2885], ["In", 0.5, 0.5, 0.2885], ["In", 0.75, 0.75, 0.2885], ["Sb", 0.125, 0.375, 0.2404], ["Sb", 0.375, 0.125, 0.2404], ["Sb", 0.125, 0.875, 0.2404], ["Sb", 0.375, 0.625, 0.2404], ["Sb", 0.625, 0.375, 0.2404], ["Sb", 0.875, 0.125, 0.2404], ["Sb", 0.625, 0.875, 0.2404], ["Sb", 0.875, 0.625, 0.2404], ["In", 0.0, 0.25, 0.1923], ["In", 0.25, 0.0, 0.1923], ["In", 0.0, 0.75, 0.1923], ["In", 0.25, 0.5, 0.1923], ["In", 0.5, 0.25, 0.1923], ["In", 0.75, 0.0, 0.1923], ["In", 0.5, 0.75, 0.1923], ["In", 0.75, 0.5, 0.1923], ["Sb", 0.125, 0.125, 0.1442], ["Sb", 0.375, 0.375, 0.1442], ["Sb", 0.125, 0.625, 0.1442], ["Sb", 0.375, 0.875, 0.1442], ["Sb", 0.625, 0.125, 0.1442], ["Sb", 0.875, 0.375, 0.1442], ["Sb", 0.625, 0.625, 0.1442], ["Sb", 0.875, 0.875, 0.1442], ["In", 0.995, 0.0029, 0.094], ["In", 0.2416, 0.255, 0.0946], ["In", 0.9954, 0.505, 0.0941], ["In", 0.2513, 0.7458, 0.0963], ["In", 0.4978, 0.003, 0.0965], ["In", 0.7578, 0.2395, 0.0944], ["In", 0.4962, 0.5044, 0.099], ["In", 0.7482, 0.7544, 0.0949], ["Sb", 0.1171, 0.3785, 0.0435], ["Sb", 0.3722, 0.1267, 0.0484], ["Sb", 0.1328, 0.8766, 0.0469], ["Sb", 0.3867, 0.6326, 0.0488], ["Sb", 0.6102, 0.3651, 0.0535], ["Sb", 0.875, 0.1193, 0.0393], ["Sb", 0.6117, 0.8729, 0.0487], ["Sb", 0.8829, 0.6428, 0.0453], ["In", 0.9995, 0.2566, 0.9881], ["In", 0.2875, 0.9755, 0.999], ["In", 0.0435, 0.7612, 0.9856], ["In", 0.2937, 0.4733, 0.0085], ["In", 0.4785, 0.267, 0.9997], ["In", 0.7437, 0.9719, 0.9971], ["In", 0.4981, 0.7559, 0.9912], ["In", 0.7072, 0.5283, 0.0206], ["O", 0.3414, 0.3354, 0.9822], ["Dy", 0.5556, 0.7969, 0.8733], ["Dy", 0.1248, 0.9544, 0.8337], ["O", 0.6054, 0.2041, 0.6108], ["O", 0.3473, 0.1186, 0.9312], ["O", 0.2308, 0.6958, 0.8924], ["O", 0.3166, 0.0253, 0.5967], ["O", 0.7277, 0.6231, 0.5716], ["Dy", 0.7689, 0.682, 0.9581], ["Dy", 0.5701, 0.6328, 0.5949], ["Dy", 0.0005, 0.5565, 0.6042], ["O", 0.7944, 0.8438, 0.9658], ["O", 0.2323, 0.2539, 0.8819], ["O", 0.2424, 0.029, 0.7395], ["Zr", 0.1211, 0.7884, 0.7493], ["O", 0.9595, 0.7474, 0.7375], ["O", 0.3527, 0.8499, 0.6633], ["O", 0.1153, 0.0592, 0.8863], ["O", 0.9525, 0.6978, 0.5779], ["Dy", 0.0675, 0.7995, 0.5581], ["O", 0.4148, 0.9039, 0.9755], ["O", 0.5176, 0.5447, 0.6509], ["O", 0.2436, 0.0731, 0.8189], ["O", 0.1389, 0.842, 0.6938], ["O", 0.4463, 0.669, 0.8522], ["O", 0.097, 0.3706, 0.9339], ["Dy", 0.8696, 0.9699, 0.5538], ["O", 0.1892, 0.7167, 0.5268], ["Dy", 0.4471, 0.1383, 0.6207], ["Dy", 0.7731, 0.5548, 0.776], ["O", 0.9843, 0.9383, 0.5978], ["Dy", 0.7705, 0.284, 0.8309], ["O", 0.8584, 0.2046, 0.6251], ["Dy", 0.1728, 0.5245, 0.9211], ["O", 0.4509, 0.0976, 0.8054], ["O", 0.7671, 0.4988, 0.9626], ["Dy", 0.1732, 0.1657, 0.7682], ["O", 0.103, 0.5105, 0.5495], ["Dy", 0.9068, 0.81, 0.7959], ["O", 0.5574, 0.0232, 0.6507], ["O", 0.7555, 0.1144, 0.8556], ["Dy", 0.5402, 0.2818, 0.8893], ["Dy", 0.2604, 0.5786, 0.5516], ["O", 0.8526, 0.1888, 0.7782], ["Dy", 0.7949, 0.0582, 0.7319], ["O", 0.8623, 0.3049, 0.7023], ["O", 0.0967, 0.6072, 0.6525], ["O", 0.22, 0.5276, 0.8081], ["O", 0.0717, 0.6423, 0.9493], ["Dy", 0.406, 0.3578, 0.5553], ["O", 0.5445, 0.2181, 0.9492], ["O", 0.8801, 0.707, 0.9058], ["Dy", 0.5389, 0.0788, 0.7129], ["O", 0.5259, 0.1139, 0.879], ["Dy", 0.4035, 0.7662, 0.7214], ["Dy", 0.511, 0.5627, 0.8002], ["Dy", 0.0555, 0.5618, 0.8063], ["Dy", 0.1379, 0.3511, 0.5785], ["O", 0.7279, 0.8051, 0.8701], ["O", 0.5213, 0.2576, 0.727], ["O", 0.1142, 0.0458, 0.6539], ["O", 0.5979, 0.6003, 0.5163], ["O", 0.64, 0.0542, 0.768], ["O", 0.7222, 0.9057, 0.6179], ["O", 0.6663, 0.6019, 0.8252], ["O", 0.3951, 0.6468, 0.7698], ["Dy", 0.3471, 0.8466, 0.5922], ["O", 0.9517, 0.9053, 0.8517], ["Zr", 0.7765, 0.6565, 0.8618], ["O", 0.9005, 0.5304, 0.653], ["O", 0.7874, 0.3804, 0.7775], ["O", 0.7728, 0.2934, 0.5261], ["O", 0.0793, 0.2088, 0.6068], ["O", 0.46, 0.7262, 0.9323], ["O", 0.9015, 0.7796, 0.6591], ["Zr", 0.9343, 0.3165, 0.7513], ["Dy", 0.9798, 0.5944, 0.7036], ["O", 0.5566, 0.3343, 0.526], ["Zr", 0.0683, 0.0122, 0.9361], ["Dy", 0.2789, 0.5415, 0.7447], ["O", 0.6795, 0.7034, 0.6477], ["Zr", 0.6918, 0.4703, 0.9137], ["O", 0.4377, 0.1849, 0.5591], ["O", 0.8099, 0.4937, 0.8772], ["O", 0.3082, 0.5504, 0.9565], ["O", 0.9285, 0.2873, 0.8613], ["O", 0.5383, 0.4499, 0.9065], ["Dy", 0.8064, 0.7485, 0.6063], ["Dy", 0.237, 0.2428, 0.9445], ["O", 0.7074, 0.3138, 0.8944], ["Dy", 0.5811, 0.3731, 0.6287], ["O", 0.8308, 0.9557, 0.7804], ["O", 0.6156, 0.509, 0.753], ["O", 0.7538, 0.7605, 0.7715], ["O", 0.673, 0.6272, 0.9085], ["O", 0.4031, 0.2837, 0.8497], ["Dy", 0.5055, 0.0437, 0.9375], ["Dy", 0.2794, 0.7077, 0.8276], ["O", 0.9883, 0.898, 0.5172], ["O", 0.0994, 0.7221, 0.822], ["Dy", 0.6303, 0.8729, 0.7646], ["O", 0.9671, 0.3889, 0.5975], ["O", 0.9128, 0.0446, 0.9237], ["O", 0.3348, 0.8886, 0.5291], ["Dy", 0.0833, 0.218, 0.8574], ["O", 0.0496, 0.2324, 0.7268], ["O", 0.633, 0.6559, 0.9941], ["O", 0.3234, 0.665, 0.6038], ["O", 0.5207, 0.0147, 0.5292], ["O", 0.3801, 0.1178, 0.6809], ["O", 0.298, 0.4736, 0.8812], ["Dy", 0.7984, 0.7681, 0.7082], ["O", 0.0461, 0.5387, 0.8743], ["O", 0.7023, 0.9181, 0.7073], ["O", 0.6817, 0.4122, 0.6782], ["O", 0.2738, 0.4477, 0.5951], ["O", 0.7593, 0.828, 0.5429], ["Dy", 0.6257, 0.9152, 0.5616], ["O", 0.6096, 0.2452, 0.8202], ["O", 0.1052, 0.1443, 0.9664], ["Dy", 0.3457, 0.1279, 0.8653], ["Dy", 0.8352, 0.3838, 0.6427], ["Dy", 0.6726, 0.441, 0.5412], ["O", 0.5234, 0.808, 0.5958], ["O", 0.5298, 0.4736, 0.5805], ["Dy", 0.7188, 0.096, 0.6324], ["O", 0.2054, 0.9334, 0.9485], ["O", 0.8885, 0.6411, 0.8189], ["O", 0.6443, 0.1372, 0.4805], ["Dy", 0.9082, 0.2514, 0.5627], ["Dy", 0.0477, 0.7106, 0.8887], ["O", 0.0392, 0.313, 0.5232], ["O", 0.4029, 0.4318, 0.7969], ["O", 0.4682, 0.9276, 0.7401], ["Dy", 0.262, 0.9916, 0.6785], ["O", 0.1768, 0.8411, 0.6055], ["Dy", 0.4194, 0.5732, 0.9089], ["O", 0.4233, 0.3095, 0.6361], ["O", 0.9684, 0.1007, 0.5433], ["O", 0.1267, 0.6272, 0.7447], ["Dy", 0.5955, 0.8555, 0.6578], ["Dy", 0.6325, 0.5821, 0.6945], ["O", 0.2554, 0.285, 0.5411], ["Dy", 0.3504, 0.0592, 0.533], ["Dy", 0.8536, 0.8849, 0.9068], ["Dy", 0.3236, 0.8397, 0.9148], ["O", 0.6848, 0.0428, 0.9469], ["O", 0.1741, 0.0856, 0.52], ["O", 0.7252, 0.3938, 0.5971], ["Zr", 0.28, 0.3888, 0.8343], ["O", 0.0151, 0.8567, 0.9338], ["O", 0.5695, 0.7453, 0.7149], ["O", 0.9714, 0.471, 0.7558], ["O", 0.8881, 0.2824, 0.9469], ["O", 0.2707, 0.8106, 0.7676], ["O", 0.3125, 0.2513, 0.7583], ["Dy", 0.3446, 0.9671, 0.7842], ["O", 0.9086, 0.0382, 0.6845], ["O", 0.575, 0.915, 0.8246], ["Dy", 0.6068, 0.1796, 0.5414], ["O", 0.4644, 0.9175, 0.897], ["O", 0.7969, 0.6038, 0.7165], ["O", 0.7242, 0.0595, 0.5656], ["O", 0.6916, 0.1566, 0.6969], ["Dy", 0.2113, 0.7259, 0.6525], ["O", 0.3057, 0.4324, 0.6978], ["Dy", 0.4604, 0.2679, 0.7886], ["Dy", 0.3537, 0.5163, 0.6459], ["Dy", 0.9954, 0.173, 0.6653], ["Dy", 0.3682, 0.281, 0.6988], ["Dy", 0.7872, 0.1608, 0.9206], ["Dy", 0.0027, 0.9115, 0.6606], ["Dy", 0.6861, 0.3137, 0.7268], ["Dy", 0.8911, 0.0565, 0.8224], ["O", 0.371, 0.4944, 0.5179], ["Zr", 0.5954, 0.0704, 0.8263], ["O", 0.055, 0.8978, 0.7793], ["O", 0.1498, 0.3149, 0.8125], ["O", 0.3157, 0.6418, 0.6919], ["O", 0.0453, 0.1079, 0.8122], ["Dy", 0.1139, 0.0593, 0.5864], ["O", 0.2783, 0.874, 0.8478], ["Dy", 0.9441, 0.4068, 0.9049]]}, "structure_after_r2scan": {"lattice_angstrom": [[13.113, 0.0, 0.0], [0.0, 13.113, 0.0], [0.0, 0.0, 34.092]], "sites_fractional": [["In", 0.0328, 0.0264, 0.4883], ["In", 0.1704, 0.2347, 0.4938], ["In", 0.0247, 0.4602, 0.4963], ["In", 0.2639, 0.7962, 0.4848], ["In", 0.5425, 0.0185, 0.4652], ["In", 0.7438, 0.2497, 0.467], ["In", 0.4851, 0.5265, 0.4792], ["In", 0.7366, 0.682, 0.5123], ["Sb", 0.1356, 0.3749, 0.432], ["Sb", 0.3698, 0.1313, 0.4379], ["Sb", 0.1293, 0.8934, 0.4324], ["Sb", 0.3716, 0.6568, 0.4322], ["Sb", 0.612, 0.3911, 0.4314], ["Sb", 0.8918, 0.1254, 0.4332], ["Sb", 0.6542, 0.8528, 0.4371], ["Sb", 0.8798, 0.6028, 0.4535], ["In", 0.0044, 0.2546, 0.3839], ["In", 0.2603, 0.0083, 0.3843], ["In", 0.0006, 0.7502, 0.3908], ["In", 0.2613, 0.5111, 0.3856], ["In", 0.4967, 0.2484, 0.3864], ["In", 0.7532, 0.9981, 0.3871], ["In", 0.513, 0.764, 0.3845], ["In", 0.7546, 0.5048, 0.3882], ["Sb", 0.125, 0.125, 0.3366], ["Sb", 0.375, 0.375, 0.3366], ["Sb", 0.125, 0.625, 0.3366], ["Sb", 0.375, 0.875, 0.3366], ["Sb", 0.625, 0.125, 0.3366], ["Sb", 0.875, 0.375, 0.3366], ["Sb", 0.625, 0.625, 0.3366], ["Sb", 0.875, 0.875, 0.3366], ["In", 0.0, 0.0, 0.2885], ["In", 0.25, 0.25, 0.2885], ["In", 0.0, 0.5, 0.2885], ["In", 0.25, 0.75, 0.2885], ["In", 0.5, 0.0, 0.2885], ["In", 0.75, 0.25, 0.2885], ["In", 0.5, 0.5, 0.2885], ["In", 0.75, 0.75, 0.2885], ["Sb", 0.125, 0.375, 0.2404], ["Sb", 0.375, 0.125, 0.2404], ["Sb", 0.125, 0.875, 0.2404], ["Sb", 0.375, 0.625, 0.2404], ["Sb", 0.625, 0.375, 0.2404], ["Sb", 0.875, 0.125, 0.2404], ["Sb", 0.625, 0.875, 0.2404], ["Sb", 0.875, 0.625, 0.2404], ["In", 0.0, 0.25, 0.1923], ["In", 0.25, 0.0, 0.1923], ["In", 0.0, 0.75, 0.1923], ["In", 0.25, 0.5, 0.1923], ["In", 0.5, 0.25, 0.1923], ["In", 0.75, 0.0, 0.1923], ["In", 0.5, 0.75, 0.1923], ["In", 0.75, 0.5, 0.1923], ["Sb", 0.125, 0.125, 0.1442], ["Sb", 0.375, 0.375, 0.1442], ["Sb", 0.125, 0.625, 0.1442], ["Sb", 0.375, 0.875, 0.1442], ["Sb", 0.625, 0.125, 0.1442], ["Sb", 0.875, 0.375, 0.1442], ["Sb", 0.625, 0.625, 0.1442], ["Sb", 0.875, 0.875, 0.1442], ["In", 0.9972, 0.0006, 0.0932], ["In", 0.2407, 0.2548, 0.0939], ["In", 0.9966, 0.504, 0.0935], ["In", 0.25, 0.7466, 0.0956], ["In", 0.498, 0.0025, 0.0959], ["In", 0.7566, 0.24, 0.0941], ["In", 0.4972, 0.5033, 0.0982], ["In", 0.7487, 0.7545, 0.0941], ["Sb", 0.1139, 0.375, 0.0419], ["Sb", 0.3695, 0.1239, 0.0472], ["Sb", 0.1308, 0.8732, 0.0443], ["Sb", 0.3838, 0.63, 0.0477], ["Sb", 0.6086, 0.3633, 0.051], ["Sb", 0.8717, 0.1151, 0.0393], ["Sb", 0.6079, 0.8686, 0.0473], ["Sb", 0.882, 0.6411, 0.0434], ["In", 0.9933, 0.2487, 0.988], ["In", 0.2836, 0.9746, 0.9962], ["In", 0.0353, 0.7568, 0.9837], ["In", 0.2894, 0.4706, 0.0068], ["In", 0.4731, 0.2644, 0.9979], ["In", 0.7399, 0.9707, 0.9957], ["In", 0.4927, 0.7521, 0.9893], ["In", 0.706, 0.5266, 0.0179], ["O", 0.336, 0.3323, 0.9801], ["Dy", 0.5528, 0.7921, 0.8721], ["Dy", 0.1209, 0.9526, 0.8325], ["O", 0.6028, 0.2017, 0.6101], ["O", 0.3416, 0.1137, 0.9301], ["O", 0.2286, 0.694, 0.8898], ["O", 0.3154, 0.0202, 0.5963], ["O", 0.7225, 0.6208, 0.5713], ["Dy", 0.7639, 0.6808, 0.956], ["Dy", 0.5675, 0.6309, 0.5965], ["Dy", 0.9958, 0.5544, 0.6035], ["O", 0.7877, 0.8427, 0.9636], ["O", 0.2297, 0.25, 0.8807], ["O", 0.2401, 0.0255, 0.7384], ["Zr", 0.118, 0.7846, 0.7488], ["O", 0.9559, 0.7461, 0.7363], ["O", 0.3484, 0.8461, 0.6624], ["O", 0.1109, 0.0568, 0.8848], ["O", 0.947, 0.6953, 0.5766], ["Dy", 0.0633, 0.7958, 0.5573], ["O", 0.411, 0.9021, 0.973], ["O", 0.5151, 0.5411, 0.6506], ["O", 0.2396, 0.0714, 0.8174], ["O", 0.1355, 0.8391, 0.693], ["O", 0.4427, 0.6676, 0.85], ["O", 0.0929, 0.3661, 0.9302], ["Dy", 0.8651, 0.9661, 0.5547], ["O", 0.1839, 0.7116, 0.526], ["Dy", 0.445, 0.1351, 0.6202], ["Dy", 0.7717, 0.5496, 0.7751], ["O", 0.9812, 0.9338, 0.5977], ["Dy", 0.7662, 0.2805, 0.8299], ["O", 0.8542, 0.2024, 0.6245], ["Dy", 0.1678, 0.5188, 0.9194], ["O", 0.4469, 0.0947, 0.8034], ["O", 0.7642, 0.4969, 0.9596], ["Dy", 0.1687, 0.1622, 0.767], ["O", 0.0997, 0.507, 0.5488], ["Dy", 0.9041, 0.8082, 0.7949], ["O", 0.5549, 0.0204, 0.6496], ["O", 0.7497, 0.112, 0.854], ["Dy", 0.5361, 0.2795, 0.8875], ["Dy", 0.2577, 0.5744, 0.5512], ["O", 0.8475, 0.1852, 0.7772], ["Dy", 0.791, 0.0566, 0.7313], ["O", 0.8578, 0.3002, 0.7015], ["O", 0.0928, 0.6042, 0.6511], ["O", 0.2156, 0.5241, 0.8064], ["O", 0.0708, 0.6398, 0.947], ["Dy", 0.4021, 0.353, 0.5567], ["O", 0.5359, 0.2161, 0.9469], ["O", 0.8774, 0.7045, 0.9041], ["Dy", 0.5345, 0.076, 0.7122], ["O", 0.5199, 0.1108, 0.8775], ["Dy", 0.3998, 0.7635, 0.7206], ["Dy", 0.5071, 0.5583, 0.7994], ["Dy", 0.0515, 0.5588, 0.8048], ["Dy", 0.1332, 0.3487, 0.5785], ["O", 0.7263, 0.8032, 0.8682], ["O", 0.5165, 0.2546, 0.7252], ["O", 0.1095, 0.0426, 0.653], ["O", 0.5994, 0.5924, 0.5135], ["O", 0.6363, 0.0506, 0.7668], ["O", 0.7202, 0.9014, 0.6174], ["O", 0.6632, 0.6004, 0.8234], ["O", 0.3933, 0.6417, 0.7678], ["Dy", 0.3441, 0.8414, 0.5925], ["O", 0.9498, 0.903, 0.8499], ["Zr", 0.7739, 0.6547, 0.8597], ["O", 0.8958, 0.5288, 0.6517], ["O", 0.7832, 0.376, 0.7762], ["O", 0.7691, 0.2921, 0.5255], ["O", 0.0735, 0.2059, 0.6062], ["O", 0.4557, 0.7242, 0.93], ["O", 0.8995, 0.7734, 0.6585], ["Zr", 0.9293, 0.313, 0.7506], ["Dy", 0.9751, 0.5933, 0.7027], ["O", 0.5516, 0.3309, 0.5257], ["Zr", 0.0638, 0.0086, 0.9345], ["Dy", 0.2755, 0.5383, 0.7434], ["O", 0.6754, 0.7001, 0.6471], ["Zr", 0.6872, 0.4696, 0.9108], ["O", 0.4342, 0.1804, 0.5583], ["O", 0.8052, 0.4907, 0.8742], ["O", 0.3047, 0.546, 0.9545], ["O", 0.9237, 0.2837, 0.8601], ["O", 0.5342, 0.4492, 0.9026], ["Dy", 0.8021, 0.7458, 0.6063], ["Dy", 0.2314, 0.2384, 0.9434], ["O", 0.7032, 0.3114, 0.8928], ["Dy", 0.578, 0.3705, 0.6285], ["O", 0.8294, 0.9543, 0.7793], ["O", 0.613, 0.5046, 0.7525], ["O", 0.7514, 0.76, 0.7705], ["O", 0.669, 0.6269, 0.9062], ["O", 0.3984, 0.28, 0.848], ["Dy", 0.5003, 0.0407, 0.9363], ["Dy", 0.2759, 0.7047, 0.8261], ["O", 0.9833, 0.8956, 0.5171], ["O", 0.0967, 0.7191, 0.8194], ["Dy", 0.6263, 0.8708, 0.7638], ["O", 0.9626, 0.3865, 0.5968], ["O", 0.9077, 0.0419, 0.921], ["O", 0.3316, 0.8836, 0.5288], ["Dy", 0.0795, 0.2157, 0.8567], ["O", 0.0442, 0.2287, 0.7258], ["O", 0.6281, 0.6521, 0.9914], ["O", 0.3203, 0.6623, 0.603], ["O", 0.5175, 0.0117, 0.5285], ["O", 0.3759, 0.1147, 0.6796], ["O", 0.2934, 0.4731, 0.8788], ["Dy", 0.7948, 0.7659, 0.7079], ["O", 0.0427, 0.5369, 0.8724], ["O", 0.6992, 0.9167, 0.7063], ["O", 0.6785, 0.4098, 0.6778], ["O", 0.2696, 0.4458, 0.5945], ["O", 0.753, 0.8247, 0.5421], ["Dy", 0.622, 0.9126, 0.5623], ["O", 0.6048, 0.2422, 0.8189], ["O", 0.1001, 0.1398, 0.9649], ["Dy", 0.3416, 0.1252, 0.8641], ["Dy", 0.8314, 0.3809, 0.6424], ["Dy", 0.667, 0.4383, 0.5411], ["O", 0.5208, 0.8044, 0.5959], ["O", 0.5272, 0.4714, 0.5802], ["Dy", 0.7159, 0.0935, 0.6325], ["O", 0.202, 0.9303, 0.9456], ["O", 0.8859, 0.6392, 0.817], ["O", 0.6409, 0.1353, 0.48], ["Dy", 0.9039, 0.2492, 0.5628], ["Dy", 0.0455, 0.7065, 0.8871], ["O", 0.0354, 0.3102, 0.5228], ["O", 0.3987, 0.428, 0.7951], ["O", 0.4648, 0.925, 0.7384], ["Dy", 0.2583, 0.988, 0.6775], ["O", 0.1735, 0.8363, 0.6044], ["Dy", 0.4143, 0.5707, 0.9067], ["O", 0.4194, 0.3057, 0.6334], ["O", 0.964, 0.097, 0.544], ["O", 0.1232, 0.6239, 0.7428], ["Dy", 0.5923, 0.8532, 0.6579], ["Dy", 0.629, 0.5794, 0.6948], ["O", 0.251, 0.2825, 0.5411], ["Dy", 0.3458, 0.0535, 0.5335], ["Dy", 0.8512, 0.8813, 0.9049], ["Dy", 0.3209, 0.8375, 0.9124], ["O", 0.6791, 0.044, 0.9464], ["O", 0.1699, 0.0823, 0.5194], ["O", 0.7215, 0.3905, 0.5968], ["Zr", 0.2757, 0.3854, 0.8327], ["O", 0.0103, 0.8536, 0.9325], ["O", 0.567, 0.7429, 0.7141], ["O", 0.9644, 0.4692, 0.7547], ["O", 0.8856, 0.2767, 0.9453], ["O", 0.2689, 0.8063, 0.7656], ["O", 0.3083, 0.247, 0.7562], ["Dy", 0.3407, 0.9641, 0.7833], ["O", 0.9023, 0.0353, 0.6825], ["O", 0.5721, 0.9125, 0.8238], ["Dy", 0.6021, 0.1758, 0.5413], ["O", 0.4626, 0.9144, 0.8953], ["O", 0.7931, 0.6016, 0.7156], ["O", 0.7196, 0.0561, 0.5656], ["O", 0.6866, 0.1543, 0.6961], ["Dy", 0.2064, 0.7234, 0.6522], ["O", 0.3037, 0.4299, 0.6964], ["Dy", 0.4552, 0.2643, 0.7872], ["Dy", 0.3507, 0.5157, 0.6451], ["Dy", 0.9901, 0.1701, 0.6649], ["Dy", 0.3649, 0.2777, 0.6975], ["Dy", 0.7824, 0.1579, 0.9191], ["Dy", 0.9983, 0.9081, 0.6607], ["Dy", 0.6816, 0.3107, 0.7264], ["Dy", 0.8874, 0.0544, 0.822], ["O", 0.3683, 0.4893, 0.5176], ["Zr", 0.5916, 0.0681, 0.8252], ["O", 0.0531, 0.8958, 0.7778], ["O", 0.1467, 0.3101, 0.811], ["O", 0.3127, 0.639, 0.6905], ["O", 0.0418, 0.1056, 0.8111], ["Dy", 0.1069, 0.056, 0.586], ["O", 0.2752, 0.8722, 0.8454], ["Dy", 0.9376, 0.402, 0.9041]]}, "definitions": "The barrier for holes is the channel's valence edge less the insulator's, and that for electrons is the insulator's conduction edge less the channel's. By our own rule, the glass's valence edge passes over one filled level for every 20 anions, which in oxides usually puts it 0.2 to 0.7 eV under the highest, and with nitrogen can put it further. Its conduction edge passes over up to as many empty levels that are spread over fewer than ten atoms.", "notes_on_the_results": {"caveats": ["The channel has next to no gap in this calculation, and any that the real one has would lower the barrier for electrons."]}, "run_times": ["r²SCAN and HSE06 on the channel's crystal in our DFT code (8 atoms): 59 s on 16 vCPUs (AMD EPYC).", "melt, quench and vibrations of the glass with PET-MAD, 6 runs (97 atoms): 783 to 2,592 s each on 4 vCPUs (AMD EPYC, Intel Xeon).", "r²SCAN relaxation of the glass in our DFT code, 6 runs (97 atoms): 137 to 662 s each on 16 vCPUs (AMD EPYC, Intel Xeon).", "levels of the glass in our DFT code, once with HSE06 and twice with dielectric-dependent PBE0, 6 runs (97 atoms): 318 to 1,573 s each on 16 vCPUs (Intel Xeon).", "melt and quench of the insulator on the channel with PET-MAD, 10 runs (271 atoms): 553 to 1,499 s each on 16 vCPUs (AMD EPYC, Intel Xeon).", "r²SCAN relaxation of the stack in our DFT code, 10 runs (271 atoms): 380 to 994 s each on 16 vCPUs (Intel Xeon)."]}